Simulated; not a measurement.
{"formula": "Tl2Rh2SnS6", "space_group": "P-31m", "property": "Bader charges", "method": {"name": "r²SCAN, with Bader's analysis of the density", "program": "our DFT code", "known_error": "In our tests on over 100 crystals, our DFT code's and VASP's mean charges of an element differed by 0.01 e in the median, and by about 0.3 e at most, in perchlorates, where our DFT code's match a calculation with all the electrons."}, "notes": ["A Bader charge is not an oxidation state: in a salt it's usually smaller, and in an alloy it also counts how the atoms share the space.", "Our own script averages the atoms' charges, and gives any maximum of the density on a bond between two like atoms of a non-metal or metalloid to those atoms.", "The values leave out spin–orbit coupling."], "caution": "The crystal's structure or ground state is in some doubt; see the notes after the results.", "structure": {"cell": {"a": 6.298, "c": 7.497}, "sites": [["Tl", "2c", "1/3", "2/3", 0], ["Rh", "2d", "1/3", "2/3", 0.5], ["Sn", "1b", 0, 0, 0.5], ["S", "6k", 0.3536, 0, 0.3308]], "relaxed_in": "r²SCAN", "starting_structure": "a calculated one from the Open Quantum Materials Database"}, "values": {"mean_charges_e": {"Tl": 0.64, "Rh": 0.62, "Sn": 1.64, "S": -0.69}, "mean_basin_volumes_Å3": {"Tl": 30.9, "Rh": 14.0, "Sn": 15.1, "S": 24.2}}, "ground_state": {"method": "r²SCAN", "program": "our DFT code", "energy_above_hull_meV_per_atom": 0, "magnetic_order": "none"}, "notes_on_the_results": {"notes": ["The basins leave out 3% of the cell, where the density is under 0.001 electrons per bohr³.", "The remaining notes are on the crystal's structure and ground state.", "Without spin–orbit coupling, a narrow gap in r²SCAN of a compound of Sb, Te, Hg or Tl can be too wide as well as too narrow."]}, "run_times": {"this_property": ["Our DFT code, r²SCAN single point with Bader charges (11 atoms, 180 k-points): 20 s on 4 vCPUs (Intel Xeon)."]}}